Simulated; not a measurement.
{"formula": "Cs2TlSn2Br7", "space_group": "I4/mmm", "property": "electric field gradients and quadrupole couplings", "method": {"name": "r²SCAN+rVV10", "program": "dft", "known_error": "In our tests on 74 crystals, 83 quadrupole couplings of various elements lay typically 10% from the measured ones, and within 25% four times in five, though small ones can be far off."}, "notes": ["The gradients are for atoms at rest. Vzz is the tensor's principal value of largest size. A coupling is the size of eQVzz/h, for the isotope's tabulated quadrupole moment Q (Stone, IAEA, INDC(NDS)-0833, 2021). A site's number counts its element's sites in the structure's order.", "Spin–orbit coupling is left out, which can move the gradients at and beside Tl and Sn. In our tests it moved some heavy elements' by next to nothing, and Bi's in Bi₂Se₃ by over half.", "We haven't compared a gradient at Tl with measurement, so the known error doesn't cover it.", "The remaining notes are on the crystal's structure and ground state.", "Without spin–orbit coupling, the gap in r²SCAN+rVV10 of a halide of Tl or Pb is typically about 10% too narrow.", "With spin–orbit coupling a gap in r²SCAN+rVV10 is usually too narrow, so it needn't be nearer the real one than the gap without."], "structure": {"cell": {"a": 5.726, "c": 28.973}, "sites": [["Cs", "4e", 0, 0, 0.1776], ["Tl", "2a", 0, 0, 0], ["Sn", "4e", 0, 0, 0.4005], ["Br", "2b", 0, 0, 0.5], ["Br", "4e", 0, 0, 0.2998], ["Br", "8g", 0, 0.5, 0.0908]], "relaxed_in": "r²SCAN+rVV10", "starting_structure": "a calculated one from the Alexandria database"}, "values": {"sites": {"Cs": {"Vzz_1e21_V_per_m2": -3.13, "asymmetry": 0.0, "isotope": "133Cs", "quadrupole_coupling_size_MHz": 0.26, "highest_NQR_line_MHz": 0.056}, "Tl": {"Vzz_1e21_V_per_m2": 0.21, "asymmetry": 0.0}, "Sn": {"Vzz_1e21_V_per_m2": -0.6, "asymmetry": 0.0}, "Br1": {"Vzz_1e21_V_per_m2": 21.1, "asymmetry": 0.0, "Vzz_axis": "along c (towards a neighbouring Sn)", "isotope": "79Br", "quadrupole_coupling_size_MHz": 158, "highest_NQR_line_MHz": 78.9}, "Br2": {"Vzz_1e21_V_per_m2": 11.2, "asymmetry": 0.0, "Vzz_axis": "along c (towards a neighbouring Sn)", "isotope": "79Br", "quadrupole_coupling_size_MHz": 83.4, "highest_NQR_line_MHz": 41.7}, "Br3": {"Vzz_1e21_V_per_m2": 20.3, "asymmetry": 0.12, "Vzz_axis": "at right angles to c (towards a neighbouring Sn)", "isotope": "79Br", "quadrupole_coupling_size_MHz": 151, "highest_NQR_line_MHz": 75.8}}}, "ground_state": {"method": "r²SCAN+rVV10", "program": "dft", "energy_above_hull_meV_per_atom": 60, "magnetic_order": "none"}, "notes_on_the_results": {"notes": ["By Löwdin's projections, Br1's p orbital along the axis of Vzz holds 1.64 electrons, and the two across it 1.89 each on average; Br2's p orbital along the axis of Vzz holds 1.71 electrons, and the two across it 1.87 each on average; Br3's p orbital along the axis of Vzz holds 1.63 electrons, and the two across it 1.87 each on average. These counts move charge from anions to cations, so they compare only between sites with like neighbours, and to about 0.03 electron. In our tests such counts followed large changes of a gradient, but not always those of about 10%."]}, "run_times": {"this_property": ["r²SCAN+rVV10 single point with electric field gradients (12 atoms, 100 k-points): 49 s on 4 vCPUs (Intel Xeon).", "r²SCAN+rVV10 single point (12 atoms, 100 k-points): 52 s on 4 vCPUs (Intel Xeon).", "Together these used 6.7 vCPU-minutes."]}}